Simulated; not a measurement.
{"material": "amorphous SiO₂/largely crystalline HfO₂ with an oxide layer of Nd", "family": "dipole layers between amorphous silica and largely crystalline hafnia", "design": {"dopant": "Nd", "codopant": null, "share": 50}, "added_cations_1e14_per_cm2": {"Nd": 7.26}, "method": "Learned potentials made this structure. NEP89 quenched the two films, and PET-MAD relaxed them, and then, with every mass set to 25 u, melted the middle of the stack at 5000 K, held it at 3200 K for 4.5 ps, cooled it to 1400 K in 9 ps and then to 100 K, and relaxed it. r²SCAN in our DFT code at 500 eV (PAW, Γ point, dipole correction) then relaxed it for up to 12 steps, towards 0.12 eV/Å. Atoms tagged 0 stayed where the potentials put them, and those tagged 2 moved as one body. The undoped stacks' and crystalline oxides' values were calculated beforehand in our DFT code, with the same PAW files. A threshold shift is the vacuum step of a blank, which is the same stack with a layer of HfO₂, less this stack's. The learned potential is poor for open 4f shells, so it melted La in place of Nd, and only the DFT relaxation tells the two apart. There Nd is trivalent, with its 4f electrons held in the core, so their levels are left out of the gap.", "check_against_measurements": "This method missed its check: for six elements, differences between mean shifts were 0.32 V off, where 0.25 was allowed and predicting no change gives 0.44. That supports a large change's direction, and not its size. The other quantities are unchecked. No measured shift was compared for Nd.", "limits": "There is no silicon channel, gate metal or fixed charge, and the layer was put at the interface by hand. The potentials have no explicit long-range electrostatics. PET-MAD's energies favour large dipoles more than r²SCAN's do, so it probably exaggerates differences between layers. The slab's free faces can set its gap. The melt's height is fixed by an assumed volume for each oxide, which the added thickness mostly repeats.", "note": "This is one small glass. Its step scatters from glass to glass by 0.6 to 1.2 V, depending on the layer, so only the mean of many is a prediction. A state's shares are as our DFT code divides it among the atoms, and another division would give other shares.", "caution": "Some of these results are doubtful; see the notes after them.", "zero_of_the_shifts": "The blank only adds HfO₂ to HfO₂, which should shift nothing, yet its vacuum step lies 0.26 ± 0.05 V from that of the stack with no layer, for an unknown cause. So the zero of these shifts is unsure by about that much, and those from the blank were mostly more negative than the measured ones.", "threshold_shift_of_all_cells_V": {"mean": -0.508, "standard_error": 0.069, "cells": 127, "mean_from_the_stack_with_no_layer": -0.242}, "r2SCAN": {"vacuum_step_hafnia_less_silica_eV": -0.791, "slab_gap_eV": 4.423, "highest_filled_state_shares": {"Si": 0.01, "O": 0.94, "Hf": 0.0, "Nd": 0.04}, "lowest_empty_state_shares": {"Si": 0.0, "O": 0.4, "Hf": 0.6, "Nd": 0.0}, "threshold_shift_V": -0.814, "largest_force_left_eV_per_angstrom": 0.172, "dopants": {"Nd": {"effective_coordination_number": 5.79, "oxygen_bond_angstrom": 2.398, "share_of_its_oxygens_on_Si": 0.65, "share_of_its_oxygens_on_Hf": 0.5}}, "Si_O_Si_bridges": 38, "oxygens_on_one_Si": 20, "O_O_bonds": 0}, "structure_from_the_learned_potentials": {"cell_angstrom": [10.5, 10.5, 30.0], "elements": "Si Si O O Si O O Si O Si Si Si O O O O Si Si O O O O Si O O O O O Si O Si O O O O O Si O Si O Si O O O O O O O O O Si O Si Si Si Si O Si O O O O O Si Si O O O O O O Si O Hf O Hf O O O O O O O O O Hf O Hf Hf O O O O O O Hf Hf O Hf Hf O O O O O O Hf Hf O Hf Hf Hf O O Hf O Hf O O Hf O Hf O O Hf Hf O Hf O O O O O O Hf O O O O Hf O Hf O O O O O O O Nd Nd O O Nd Nd O O O Nd Nd O Nd Nd O", "tags": "01100001000110100010110101011010010101101011100000010111000111101101010122212111112121121221121211112112222111212221222222221211222111221122111111111111111111111111", "positions_angstrom": [[4.136, 7.156, 6.686], [8.269, 9.676, 13.642], [7.699, 2.949, 11.727], [8.192, 3.64, 9.004], [0.783, 10.255, 6.338], [3.46, 0.611, 9.37], [5.888, 6.121, 8.904], [4.233, 6.308, 12.097], [10.328, 5.417, 8.283], [1.398, 2.364, 6.831], [1.23, 7.497, 6.257], [3.193, 4.191, 16.534], [8.697, 8.722, 12.351], [1.045, 3.868, 6.407], [2.564, 2.893, 10.462], [9.166, 0.664, 9.203], [3.33, 0.616, 7.762], [4.938, 7.411, 9.301], [2.94, 0.004, 15.972], [4.761, 0.127, 7.223], [2.815, 2.642, 16.192], [2.949, 4.891, 15.012], [5.347, 4.935, 7.882], [1.606, 1.462, 14.331], [4.253, 4.158, 8.792], [5.65, 2.083, 13.315], [7.31, 9.97, 7.439], [1.153, 6.017, 10.236], [10.066, 8.168, 11.649], [4.71, 5.647, 6.567], [8.7, 3.552, 10.593], [0.608, 2.029, 8.212], [0.932, 1.259, 5.702], [1.078, 0.641, 10.311], [3.703, 7.352, 8.245], [4.002, 4.8, 11.399], [5.804, 9.42, 7.507], [5.057, 2.39, 10.701], [9.461, 5.339, 16.258], [8.168, 1.87, 7.057], [10.462, 1.502, 9.583], [9.794, 10.191, 6.934], [8.056, 2.596, 14.457], [7.914, 4.954, 16.01], [2.898, 6.854, 12.828], [0.265, 6.257, 5.814], [1.03, 7.616, 7.886], [5.348, 8.243, 6.439], [2.071, 10.156, 7.356], [5.714, 8.797, 9.011], [7.937, 3.423, 7.431], [10.038, 2.64, 10.603], [8.584, 0.428, 7.681], [2.535, 1.255, 10.539], [4.098, 3.574, 10.295], [0.36, 5.412, 11.539], [6.418, 3.913, 7.254], [10.377, 4.962, 6.72], [2.784, 7.264, 5.829], [4.571, 7.379, 10.865], [0.006, 6.754, 12.471], [9.349, 4.951, 11.094], [3.04, 0.843, 12.0], [0.256, 6.779, 9.051], [7.278, 2.161, 13.147], [0.77, 9.141, 11.928], [2.973, 2.084, 7.133], [9.833, 7.749, 10.026], [0.846, 8.879, 5.487], [1.254, 4.535, 12.558], [8.918, 4.305, 6.476], [1.938, 1.274, 15.934], [3.621, 0.464, 24.449], [10.241, 7.462, 22.986], [6.107, 2.212, 22.686], [8.895, 5.631, 20.349], [6.105, 5.711, 22.693], [4.757, 0.465, 20.79], [4.793, 4.289, 16.765], [2.235, 0.468, 20.626], [4.792, 3.958, 20.852], [10.403, 5.288, 14.957], [0.856, 9.21, 22.693], [4.696, 5.706, 18.914], [0.854, 5.713, 22.699], [1.51, 6.137, 14.188], [1.665, 7.689, 15.358], [2.328, 2.213, 24.078], [3.358, 2.22, 20.361], [8.87, 3.961, 24.454], [8.831, 2.217, 22.49], [9.937, 9.457, 18.589], [10.057, 0.464, 20.806], [3.584, 2.219, 22.494], [7.454, 8.611, 19.108], [10.241, 3.962, 22.983], [0.858, 0.506, 19.026], [5.967, 7.592, 16.837], [0.74, 3.859, 18.907], [8.599, 2.254, 20.358], [6.106, 9.211, 22.69], [2.017, 2.201, 18.822], [10.022, 3.873, 20.788], [3.582, 9.21, 22.497], [3.619, 3.961, 24.452], [8.828, 5.711, 22.497], [2.327, 5.711, 24.082], [3.387, 9.28, 20.252], [0.623, 1.031, 16.845], [6.03, 0.619, 18.997], [2.327, 9.21, 24.081], [8.856, 9.311, 20.334], [8.87, 0.464, 24.444], [8.868, 7.462, 24.456], [7.576, 9.21, 24.078], [7.261, 5.883, 19.105], [10.244, 0.462, 22.977], [6.429, 3.96, 24.503], [3.578, 5.711, 22.496], [7.578, 2.213, 24.074], [3.618, 7.461, 24.451], [4.994, 0.462, 22.979], [6.431, 0.464, 24.504], [1.178, 3.96, 24.51], [3.411, 5.752, 20.444], [7.576, 5.71, 24.081], [4.839, 9.351, 18.736], [6.029, 4.051, 19.217], [1.181, 0.463, 24.504], [1.178, 7.464, 24.513], [6.428, 7.462, 24.506], [9.999, 4.092, 17.193], [7.513, 0.486, 20.348], [2.256, 4.12, 20.382], [4.99, 3.961, 22.978], [8.83, 9.208, 22.495], [2.375, 7.384, 20.046], [4.862, 7.538, 20.799], [0.856, 2.214, 22.69], [4.991, 7.46, 22.98], [2.187, 4.878, 17.617], [5.853, 7.445, 18.882], [7.489, 3.949, 20.642], [2.13, 9.485, 18.604], [7.103, 8.95, 14.532], [7.628, 0.518, 12.848], [4.813, 2.256, 18.92], [9.584, 7.496, 20.875], [0.008, 5.751, 19.172], [5.074, 9.65, 15.765], [8.373, 8.825, 16.69], [9.574, 6.855, 16.867], [4.404, 9.674, 13.577], [3.002, 2.989, 13.286], [2.055, 9.592, 13.696], [5.404, 6.111, 13.161], [7.304, 2.472, 18.6], [9.389, 10.003, 14.756], [5.332, 0.201, 11.811], [1.196, 7.458, 17.898], [6.801, 0.218, 17.119], [8.775, 2.147, 16.55], [5.938, 5.706, 15.315], [9.934, 2.154, 18.861]]}, "structure_after_r2SCAN": {"cell_angstrom": [10.5, 10.5, 30.0], "elements": "Si Si O O Si O O Si O Si Si Si O O O O Si Si O O O O Si O O O O O Si O Si O O O O O Si O Si O Si O O O O O O O O O Si O Si Si Si Si O Si O O O O O Si Si O O O O O O Si O Hf O Hf O O O O O O O O O Hf O Hf Hf O O O O O O Hf Hf O Hf Hf O O O O O O Hf Hf O Hf Hf Hf O O Hf O Hf O O Hf O Hf O O Hf Hf O Hf O O O O O O Hf O O O O Hf O Hf O O O O O O O Nd Nd O O Nd Nd O O O Nd Nd O Nd Nd O", "tags": "01100001000110100010110101011010010101101011100000010111000111101101010122212111112121121221121211112112222111212221222222221211222111221122111111111111111111111111", "positions_angstrom": [[4.136, 7.156, 6.686], [8.404, 9.908, 13.528], [7.654, 3.113, 11.688], [8.192, 3.64, 9.004], [0.783, 10.255, 6.338], [3.46, 0.611, 9.37], [5.888, 6.121, 8.904], [4.356, 6.317, 12.034], [10.328, 5.417, 8.283], [1.398, 2.364, 6.831], [1.23, 7.497, 6.257], [3.455, 4.196, 16.209], [9.036, 9.012, 12.304], [1.045, 3.868, 6.407], [2.644, 2.876, 10.518], [9.166, 0.664, 9.203], [3.33, 0.616, 7.762], [4.938, 7.411, 9.301], [3.156, 0.035, 15.649], [4.761, 0.127, 7.223], [3.053, 2.673, 15.724], [3.298, 4.946, 14.713], [5.347, 4.935, 7.882], [1.724, 1.39, 14.008], [4.253, 4.158, 8.792], [5.601, 2.142, 13.214], [7.31, 9.97, 7.439], [1.206, 6.045, 10.194], [10.289, 8.245, 11.592], [4.71, 5.647, 6.567], [8.714, 3.628, 10.58], [0.608, 2.029, 8.212], [0.932, 1.259, 5.702], [1.073, 0.698, 10.356], [3.703, 7.352, 8.245], [4.084, 4.792, 11.383], [5.804, 9.42, 7.507], [5.168, 2.392, 10.567], [9.551, 5.5, 15.996], [8.168, 1.87, 7.057], [10.452, 1.525, 9.594], [9.794, 10.191, 6.934], [7.979, 2.754, 14.384], [8.012, 5.426, 15.581], [3.061, 6.932, 12.772], [0.265, 6.257, 5.814], [1.03, 7.616, 7.886], [5.348, 8.243, 6.439], [2.071, 10.156, 7.356], [5.714, 8.797, 9.011], [7.937, 3.423, 7.431], [10.004, 2.652, 10.611], [8.584, 0.428, 7.681], [2.557, 1.235, 10.551], [4.161, 3.57, 10.279], [0.431, 5.456, 11.514], [6.418, 3.913, 7.254], [10.377, 4.962, 6.72], [2.784, 7.264, 5.829], [4.58, 7.42, 10.834], [0.101, 6.811, 12.437], [9.42, 5.006, 11.056], [3.207, 0.792, 11.933], [0.256, 6.779, 9.051], [7.228, 2.303, 13.076], [1.122, 9.054, 11.744], [2.973, 2.084, 7.133], [9.876, 7.782, 10.017], [0.846, 8.879, 5.487], [1.383, 4.59, 12.478], [8.918, 4.305, 6.476], [2.136, 1.284, 15.575], [3.871, 0.672, 24.014], [10.49, 7.67, 22.551], [6.357, 2.421, 22.251], [9.142, 5.832, 19.901], [6.354, 5.92, 22.258], [5.014, 0.647, 20.385], [5.037, 4.295, 16.53], [2.492, 0.671, 20.24], [5.035, 4.171, 20.406], [10.613, 5.265, 14.807], [1.105, 9.418, 22.258], [4.9, 5.914, 18.477], [1.103, 5.921, 22.264], [1.702, 6.136, 14.088], [1.856, 7.748, 15.19], [2.578, 2.421, 23.643], [3.586, 2.423, 19.944], [9.119, 4.169, 24.019], [9.08, 2.426, 22.055], [10.139, 9.621, 18.15], [10.317, 0.622, 20.4], [3.833, 2.427, 22.059], [7.624, 8.865, 18.732], [10.49, 4.17, 22.548], [1.097, 0.684, 18.661], [6.098, 7.816, 16.485], [0.919, 4.015, 18.485], [8.814, 2.468, 19.944], [6.355, 9.419, 22.256], [2.239, 2.378, 18.417], [10.247, 4.06, 20.361], [3.831, 9.418, 22.062], [3.868, 4.17, 24.017], [9.077, 5.919, 22.062], [2.576, 5.919, 23.648], [3.618, 9.477, 19.839], [0.852, 1.164, 16.527], [6.288, 0.798, 18.648], [2.576, 9.419, 23.646], [9.085, 9.515, 19.921], [9.119, 0.673, 24.009], [9.118, 7.67, 24.021], [7.826, 9.418, 23.644], [7.489, 6.144, 18.689], [10.494, 0.67, 22.542], [6.678, 4.169, 24.069], [3.828, 5.919, 22.061], [7.827, 2.421, 23.639], [3.868, 7.669, 24.016], [5.243, 0.671, 22.544], [6.68, 0.672, 24.069], [1.428, 4.168, 24.075], [3.618, 5.923, 20.02], [7.825, 5.919, 23.646], [5.045, 9.567, 18.309], [6.232, 4.229, 18.741], [1.43, 0.671, 24.069], [1.428, 7.672, 24.078], [6.677, 7.671, 24.071], [9.889, 4.249, 17.005], [7.765, 0.688, 19.996], [2.48, 4.297, 19.966], [5.24, 4.17, 22.544], [9.08, 9.416, 22.061], [2.617, 7.573, 19.646], [5.093, 7.746, 20.389], [1.106, 2.422, 22.256], [5.24, 7.668, 22.545], [2.365, 4.901, 17.178], [6.047, 7.64, 18.532], [7.724, 4.172, 20.156], [2.343, 9.667, 18.235], [7.312, 9.02, 14.332], [7.638, 0.669, 12.716], [5.038, 2.418, 18.528], [9.812, 7.699, 20.428], [0.321, 5.941, 18.807], [5.354, 9.858, 15.534], [8.48, 8.848, 16.425], [9.812, 7.015, 16.575], [4.7, 9.616, 13.35], [3.147, 2.976, 13.162], [2.444, 9.484, 13.501], [5.639, 6.163, 12.939], [7.513, 2.598, 18.21], [9.365, 10.41, 14.731], [5.46, 0.288, 11.617], [1.32, 7.702, 17.589], [7.087, 0.383, 16.764], [8.988, 2.024, 16.255], [5.987, 5.91, 15.101], [10.156, 2.272, 18.478]]}, "notes_on_the_results": {"known_limit": "Where our DFT code holds a lanthanide's 4f shell in the core, it uses pslibrary's PAW files with an added f projector. That projector was set by agreement with VASP, so a repeat in VASP isn't wholly independent. "}, "run_times": ["melt and quench of 2 cells with the learned potential PET-MAD, 64 runs (164 atoms): 2,869 to 5,592 s each on 4 vCPUs (AMD EPYC, Intel Xeon).", "r²SCAN relaxation in our DFT code, 127 runs (164 atoms): 146 to 1,504 s each on 16 vCPUs (AMD EPYC, Intel Xeon).", "HSE06 single point in our DFT code, 4 runs (164 atoms): 504 to 680 s each on 16 vCPUs (AMD EPYC, Intel Xeon)."]}